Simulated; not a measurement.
{"formula": "CsRbFeF6", "space_group": "I-4m2", "property": "effective masses", "method": {"name": "r²SCAN+U without spin–orbit coupling or phonons, as the bare bands' conductivity masses, averaged over each edge's carriers at 300 K", "program": "The DFT code and BoltzTraP2 26.3.1"}, "notes": ["A carrier's mass is the harmonic mean over directions.", "The distance to the next band is the least at one k-point, among the states within 0.1 eV of the edge.", "A density-of-states mass is that of one band with both spins which would hold as many carriers.", "The moments are held in their order, which a real crystal may have lost at 300 K. Another order, even of nearly the same energy, can halve or double a heavy mass.", "Values are capped at 50 mₑ. A heavier mass is only rough, and the interpolation's noise can make it far too light.", "These masses can depend strongly on the U, and with the same U two codes differed by a quarter in one of our tests. Real carriers in such a crystal may hop as small polarons, which are left out.", "Coordinates of k are in the reciprocal axes of the conventional cell.", "The remaining notes are on the crystal's structure and ground state.", "In our tests on five chlorides and bromides, the gap in r²SCAN with a U was up to 1.5 eV too narrow. We have tested no fluoride, whose gap may be several eV too narrow.", "r²SCAN+U can choose the wrong magnetic order, or give one to a crystal that really has none.", "With a U, an order of the d orbitals can distort a crystal far more than it really does."], "caution": "Some of these results are doubtful; see the notes after them.", "structure": {"cell": {"a": 6.358, "c": 8.325}, "sites": [["Cs", "2a", 0, 0, 0], ["Rb", "2b", 0, 0, 0.5], ["Fe", "2c", 0, 0.5, 0.25], ["F", "4f", 0, 0.5, 0.0377], ["F", "8h", 0.2093, 0.7093, 0.25]], "relaxed_in": "r²SCAN+U (U = 2.5 eV on Fe)", "starting_structure": "a guess, made by putting other elements into another crystal's structure, and relaxing or resizing it with learned potentials"}, "values": {"electron_mass_mₑ": 4.7, "electron_masses_by_direction_mₑ": {"in the ab plane": 5.2, "along c": 4.0}, "electron_density_of_states_mass_mₑ": 2.5, "effective_density_of_conduction_states_at_300_K_per_cm3": 9.9e+19, "conduction_bottom_at": "zone-boundary point k = (0, 0, 1)", "distance_to_the_next_conduction_band_of_its_spin_eV": "over 5", "distance_to_the_conduction_bottom_of_the_other_spin_eV": 1.82, "hole_mass_mₑ": 13, "hole_masses_by_direction_mₑ": {"in the ab plane": 8.9, "along c": "over 50"}, "hole_density_of_states_mass_mₑ": 10, "effective_density_of_valence_states_at_300_K_per_cm3": 8e+20, "valence_top_at": "zone-boundary point k = (0, 0, 1)", "distance_to_the_next_valence_band_of_its_spin_eV": 1.35, "distance_to_the_valence_top_of_the_other_spin_eV": 1.23}, "ground_state": {"method": "r²SCAN+U", "program": "dft", "energy_above_hull_meV_per_atom": 8, "magnetic_order": "ferromagnetic", "kind_of_order_is_decided_in_this_method": false}, "notes_on_the_results": {"notes": ["Electrons, whose edge lies at the zone-boundary point k = (0, 0, 1): 5.18 mₑ in the ab plane and 4.00 along c, with a harmonic mean of 4.72. Their density-of-states mass, that of one band with both spins which would hold as many carriers as all their valleys do, is 2.50 mₑ. At the edge's own wavevector, the next band of its spin lies 8.22 eV higher. Among the states within 0.1 eV of the edge, that vertical distance falls to about 7.41 eV. The other spin's edge lies about 1.82 eV higher.", "Holes, whose edge lies at the zone-boundary point k = (0, 0, 1): 8.86 mₑ in the ab plane and 1800 along c, with a harmonic mean of 13.3. Their density-of-states mass, that of one band with both spins which would hold as many carriers as all their valleys do, is 10.0 mₑ. At the edge's own wavevector, the next band of its spin lies 1.47 eV lower. Among the states within 0.1 eV of the edge, that vertical distance falls to about 1.35 eV. The other spin's edge lies about 1.23 eV lower.", "The gap of these bands, 0.59 eV, is well under HSE06's, 2.07, but HSE06 can overstate the gaps of such compounds, so either may be the nearer.", "The real crystal may be a metal, without these band edges.", "The remaining notes are on the crystal's structure and ground state.", "The crystal's relaxation began in space group F-43m with 9 atoms in the primitive cell, and didn't keep that symmetry.", "The magnetic order is undecided, since the lowest states are too close to rank with confidence.", "The gap depends on the order: in r²SCAN+U and on the same k-points, another state, with opposed spins and no net moment, has a gap that is 0.17 eV wider."], "on_the_method": {"known_error": "We have no test on magnets or on bands as narrow as its electrons' and holes', whose masses depend strongly on the functional and the U, and whose real carriers often hop as small polarons."}}, "run_times": {"this_property": ["r²SCAN+U single point with band energies (9 atoms, 6×6×6 k-mesh, bands at 40 k-points, spin-polarised): 42 s on 4 vCPUs (Intel Xeon).", "r²SCAN+U single point with band energies, 3 runs (9 atoms, 6×6×6 k-mesh, spin-polarised): from 18 s to 34 s (both of those: bands at 320 k-points) on 16 vCPUs, summing to 75 s.", "BoltzTraP2, band interpolation and Boltzmann transport (9 atoms, 2 bands, 80 irreducible k-points): 2 s on 4 vCPUs (AMD EPYC).", "Together these used 23 vCPU-minutes."]}}